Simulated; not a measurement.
{"formula": "La2Zn2Si3", "space_group": "Cmcm", "property": "Bader charges", "method": {"name": "r²SCAN, with Bader's analysis of the density", "program": "our DFT code", "known_error": "In our tests on over 100 crystals, our DFT code's and VASP's mean charges of an element differed by 0.01 e in the median, and by about 0.3 e at most, in perchlorates, where our DFT code's match a calculation with all the electrons."}, "notes": ["Sites are numbered by element in the order of the structure's list, and are given only where an element's atoms differ by 0.05 e or more.", "A Bader charge is not an oxidation state: in a salt it's usually smaller, and in an alloy it also counts how the atoms share the space.", "Our own script averages the atoms' charges, and gives any maximum of the density on a bond between two like atoms of a non-metal or metalloid to those atoms.", "Electrons between the atoms, as in an electride, count as an atom's unless the density has a maximum there."], "values": {"mean_charges_e": {"La": 1.38, "Zn": -0.09, "Si": -0.86}, "charges_of_unlike_sites_e": {"Si1": -0.9, "Si2": -0.84}, "mean_basin_volumes_Å3": {"La": 22.1, "Zn": 16.5, "Si": 22.3}}, "structure": {"cell": {"a": 4.383, "b": 18.91, "c": 6.95}, "sites": [["La", "4c", 0, 0.0486, 0.25], ["La", "4c", 0, 0.8373, 0.25], ["Zn", "8f", 0, 0.3251, 0.5694], ["Si", "4c", 0, 0.2146, 0.25], ["Si", "8f", 0, 0.4428, 0.0792]], "relaxed_in": "r²SCAN", "starting_structure": "a calculated one from the Alexandria database"}, "ground_state": {"method": "r²SCAN", "program": "our DFT code", "energy_above_hull_meV_per_atom": 104, "magnetic_order": "none"}, "run_times": {"this_property": ["Our DFT code, r²SCAN single point with Bader charges (14 atoms, 360 k-points): 13 s on 16 vCPUs (AMD EPYC)."]}}